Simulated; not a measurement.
{"formula": "Ba(O2)3", "space_group": "C2/c", "property": "infrared spectrum", "method": {"name": "r²SCAN, from the harmonic vibrations at Γ and the Born charges, with those charges from Berry phases, and with the electronic permittivity in HSE06", "program": "dft", "known_error": "In our tests of r²SCAN on 200 measured infrared and Raman lines of 41 crystals, half of the frequencies were within 1.6% and nine in ten within 7%, soft ones worst, but no intensity was compared with a measurement; none of those tests was on a magnet."}, "notes": ["In our tests HSE06's electronic permittivity was 5% below the measured one in MnO, and 7 to 25% below PBEsol+U's in four oxides.", "By symmetry, the optical modes are 10Ag + 11Bg, seen in Raman spectra alone; and 9Au + 9Bu, seen in infrared spectra alone.", "The lines are at their harmonic, transverse frequencies. Stability away from Γ wasn't calculated. Intensities are areas, averaged over directions and for a mole of the formula as it's written. A relative one has the largest as 100, and is null where symmetry forbids the line. Brackets give the direction of the field that is absorbed. Only the main shares of the kinetic energy are given. A line with no motion named may still stretch bonds.", "The remaining notes are on the crystal's structure and ground state.", "Where the moments lie on non-metals, the gap in r²SCAN can be far narrower than a hybrid functional's.", "r²SCAN can choose the wrong magnetic order, or give one to a crystal that really has none."], "caution": "The crystal's structure or ground state is in some doubt; see the notes after the results.", "values": {"infrared_active_lines": 18, "strongest_line_cm-1": 1179, "its_intensity_km_per_mol": 1451, "total_intensity_km_per_mol": 3239, "highest_polar_longitudinal_frequency_cm-1": 1254, "lines": [{"frequency_cm-1": 45, "symmetry": "Bu (⊥ b)", "relative_intensity": 0, "raman_active": false, "kinetic_energy": "O 93%", "motion": "shifts O₂ groups"}, {"frequency_cm-1": 50, "symmetry": "Bg", "relative_intensity": null, "raman_active": true, "kinetic_energy": "Ba 60%, O 40%"}, {"frequency_cm-1": 51, "symmetry": "Au (∥ b)", "relative_intensity": 0, "raman_active": false, "kinetic_energy": "O 83%, Ba 17%", "motion": "shifts O₂ groups"}, {"frequency_cm-1": 69, "symmetry": "Ag", "relative_intensity": null, "raman_active": true, "kinetic_energy": "O 98%", "motion": "shifts O₂ groups"}, {"frequency_cm-1": 71, "symmetry": "Bg", "relative_intensity": null, "raman_active": true, "kinetic_energy": "O 64%, Ba 36%"}, {"frequency_cm-1": 96, "symmetry": "Ag", "relative_intensity": null, "raman_active": true, "kinetic_energy": "Ba 87%"}, {"frequency_cm-1": 97, "symmetry": "Au (∥ b)", "relative_intensity": 2, "raman_active": false, "kinetic_energy": "O 93%", "motion": "shifts O₂ groups"}, {"frequency_cm-1": 102, "symmetry": "Bu (⊥ b)", "relative_intensity": 4, "raman_active": false, "kinetic_energy": "O 84%, Ba 16%", "motion": "shifts O₂ groups"}, {"frequency_cm-1": 104, "symmetry": "Ag", "relative_intensity": null, "raman_active": true, "kinetic_energy": "O 91%", "motion": "turns O₂ groups"}, {"frequency_cm-1": 105, "symmetry": "Bg", "relative_intensity": null, "raman_active": true, "kinetic_energy": "O 99%", "motion": "shifts O₂ groups"}, {"frequency_cm-1": 108, "symmetry": "Au (∥ b)", "relative_intensity": 0, "raman_active": false, "kinetic_energy": "O 98%", "motion": "shifts O₂ groups"}, {"frequency_cm-1": 116, "symmetry": "Bu (⊥ b)", "relative_intensity": 5, "raman_active": false, "kinetic_energy": "O 79%, Ba 21%", "motion": "shifts O₂ groups"}, {"frequency_cm-1": 121, "symmetry": "Bu (⊥ b)", "relative_intensity": 6, "raman_active": false, "kinetic_energy": "O 76%, Ba 24%", "motion": "shifts O₂ groups"}, {"frequency_cm-1": 133, "symmetry": "Bg", "relative_intensity": null, "raman_active": true, "kinetic_energy": "Ba 88%"}, {"frequency_cm-1": 136, "symmetry": "Au (∥ b)", "relative_intensity": 2, "raman_active": false, "kinetic_energy": "O 94%", "motion": "shifts O₂ groups"}, {"frequency_cm-1": 145, "symmetry": "Bg", "relative_intensity": null, "raman_active": true, "kinetic_energy": "O 98%"}, {"frequency_cm-1": 147, "symmetry": "Ag", "relative_intensity": null, "raman_active": true, "kinetic_energy": "O 100%", "motion": "turns O₂ groups"}, {"frequency_cm-1": 159, "symmetry": "Bu (⊥ b)", "relative_intensity": 0, "raman_active": false, "kinetic_energy": "O 98%", "motion": "shifts O₂ groups"}, {"frequency_cm-1": 162, "symmetry": "Au (∥ b)", "relative_intensity": 0, "raman_active": false, "kinetic_energy": "O 100%", "motion": "shifts O₂ groups"}, {"frequency_cm-1": 173, "symmetry": "Bg", "relative_intensity": null, "raman_active": true, "kinetic_energy": "O 93%", "motion": "turns O₂ groups"}, {"frequency_cm-1": 174, "symmetry": "Ag", "relative_intensity": null, "raman_active": true, "kinetic_energy": "O 100%", "motion": "turns O₂ groups"}, {"frequency_cm-1": 191, "symmetry": "Bu (⊥ b)", "relative_intensity": 0, "raman_active": false, "kinetic_energy": "O 99%", "motion": "turns O₂ groups"}, {"frequency_cm-1": 192, "symmetry": "Au (∥ b)", "relative_intensity": 0, "raman_active": false, "kinetic_energy": "O 99%", "motion": "turns O₂ groups"}, {"frequency_cm-1": 194, "symmetry": "Ag", "relative_intensity": null, "raman_active": true, "kinetic_energy": "O 100%", "motion": "shifts O₂ groups"}, {"frequency_cm-1": 201, "symmetry": "Bg", "relative_intensity": null, "raman_active": true, "kinetic_energy": "O 97%", "motion": "shifts O₂ groups"}, {"frequency_cm-1": 207, "symmetry": "Bu (⊥ b)", "relative_intensity": 0, "raman_active": false, "kinetic_energy": "O 98%", "motion": "turns O₂ groups"}, {"frequency_cm-1": 213, "symmetry": "Au (∥ b)", "relative_intensity": 2, "raman_active": false, "kinetic_energy": "O 98%", "motion": "turns O₂ groups"}, {"frequency_cm-1": 259, "symmetry": "Bu (⊥ b)", "relative_intensity": 9, "raman_active": false, "kinetic_energy": "O 90%", "motion": "shifts O₂ groups"}, {"frequency_cm-1": 279, "symmetry": "Ag", "relative_intensity": null, "raman_active": true, "kinetic_energy": "O 100%", "motion": "turns O₂ groups"}, {"frequency_cm-1": 281, "symmetry": "Bg", "relative_intensity": null, "raman_active": true, "kinetic_energy": "O 99%", "motion": "turns O₂ groups"}, {"frequency_cm-1": 294, "symmetry": "Au (∥ b)", "relative_intensity": 10, "raman_active": false, "kinetic_energy": "O 95%", "motion": "shifts O₂ groups"}, {"frequency_cm-1": 332, "symmetry": "Bg", "relative_intensity": null, "raman_active": true, "kinetic_energy": "O 99%", "motion": "turns O₂ groups"}, {"frequency_cm-1": 338, "symmetry": "Ag", "relative_intensity": null, "raman_active": true, "kinetic_energy": "O 99%", "motion": "turns O₂ groups"}, {"frequency_cm-1": 1179, "symmetry": "Bu (⊥ b)", "relative_intensity": 100, "raman_active": false, "kinetic_energy": "O 100%", "motion": "stretches O–O"}, {"frequency_cm-1": 1181, "symmetry": "Bg", "relative_intensity": null, "raman_active": true, "kinetic_energy": "O 100%", "motion": "stretches O–O"}, {"frequency_cm-1": 1182, "symmetry": "Ag", "relative_intensity": null, "raman_active": true, "kinetic_energy": "O 100%", "motion": "stretches O–O"}, {"frequency_cm-1": 1199, "symmetry": "Au (∥ b)", "relative_intensity": 80, "raman_active": false, "kinetic_energy": "O 100%", "motion": "stretches O–O"}, {"frequency_cm-1": 1360, "symmetry": "Bg", "relative_intensity": null, "raman_active": true, "kinetic_energy": "O 100%", "motion": "stretches O–O"}, {"frequency_cm-1": 1388, "symmetry": "Ag", "relative_intensity": null, "raman_active": true, "kinetic_energy": "O 100%", "motion": "stretches O–O"}]}, "structure": {"cell": {"a": 9.587, "b": 5.94, "c": 8.001, "beta": 91.49}, "sites": [["Ba", "4e", 0, 0.2202, 0.25], ["O", "8f", 0.0429, 0.4344, 0.9582], ["O", "8f", 0.1601, 0.0601, 0.533], ["O", "8f", 0.2083, 0.1531, 0.6643]], "relaxed_in": "r²SCAN", "starting_structure": "a calculated one from the Materials Project"}, "ground_state": {"method": "r²SCAN", "program": "dft", "energy_above_hull_meV_per_atom": 76, "magnetic_order": "ferromagnetic"}, "notes_on_the_results": {"notes": ["The Born charges, as means over directions and each element's atoms, are 2.95 for Ba and −0.49 for O.", "The remaining notes are on the crystal's structure and ground state.", "Another structure of this formula, one from the Materials Project in space group Pbca, lies 5 meV per atom below the crystal."]}, "run_times": {"this_property": ["r²SCAN finite-difference Γ-point phonons with their ground state, 2 runs (14 atoms, spin-polarised): 10 min (180 k-points) and 33 min (726 k-points) on 16 vCPUs (AMD EPYC).", "r²SCAN single point with Berry-phase polarisation, 23 runs (14 atoms, 245 k-points, spin-polarised): 40 s to 1.7 min each on 16 vCPUs (AMD EPYC), summing to 33 min.", "HSE06 single point (14 atoms, 48 k-points, spin-polarised): 2.8 min on 16 vCPUs (Intel Xeon).", "HSE06 DFPT permittivity and Born charges with their ground state (14 atoms, 48 k-points, 4×4×4 k-mesh for the field's response in a reduced basis, 18-point k-mesh for the exact exchange in that response, spin-polarised): 34 min on 32 vCPUs (AMD EPYC).", "Together these used 39 vCPU-hours."]}}